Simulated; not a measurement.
{"formula": "Ba6Rh2Pt", "space_group": "P-31m", "property": "magnetic ground state among collinear orders", "method": {"name": "r²SCAN", "program": "dft", "known_error": "On metals with no moment on V to Ni or in an f shell in our tests, it told rightly whether a magnet has a net moment or is an antiferromagnet in 4 of 7, gave moments to 7 of 18 that have no magnetic order, and made weak magnets' moments several times too large. Its competing phases and elements may have used any of our builds. Put on one zero, their energies agreed within 0.13 meV per atom in nine of ten, but about one magnetic run in fifty ended in another state."}, "notes": ["The values with spin–orbit coupling rest on a further run, with no atom moved and the spins started along c. All the others leave it out.", "r²SCAN can give a metal moments that are too large, or that the real one lacks, and can choose the wrong order."], "caution": "Some of these results are doubtful; see the notes after them.", "structure": {"cell": {"a": 7.649, "c": 7.313}, "sites": [["Ba", "6k", 0.3355, 0, 0.2359], ["Rh", "2c", "1/3", "2/3", 0], ["Pt", "1b", 0, 0, 0.5]], "relaxed_in": "r²SCAN", "starting_structure": "a calculated one from the Alexandria database"}, "values": {"magnetic_order": "ferromagnetic", "kind_of_order_is_decided_in_this_method": false, "net_moment_μB_per_formula_unit": 0.91, "magnetisation_T": 0.029, "spin_polarisation_at_fermi_level_percent": -13, "with_spin_orbit": {"net_spin_moment_μB_per_formula_unit": 0.92}, "without_it_on_the_same_k_points": {"net_spin_moment_μB_per_formula_unit": 0.93}, "list_of_orders": [{"order": "parallel spins", "energy_meV_per_magnetic_atom": 0}, {"order": "no moments", "energy_meV_per_magnetic_atom": 30}]}, "ground_state": {"method": "r²SCAN", "program": "dft", "energy_above_hull_meV_per_atom": 41}, "notes_on_the_results": {"notes": ["By their coarse meshes of k-points, the list's energies can be several meV off.", "The polarisation is averaged over about 0.1 eV, and is negative since it favours the minority spin.", "The magnetic order is undecided, since a rougher run with opposed spins, which are slight within the atomic spheres, ended near or below parallel spins and wasn't followed up. The values are for the lowest of the other states. The moment lies between the atoms.", "No state is clearly lower than this one, of those found from seven collinear starts. The list's distances and energies, per Rh, are from rougher runs with fewer k-points, on the structure relaxed from parallel spins. With the two compared states relaxed and with the full k-points, the best other state lies 26 meV per Rh higher. Most of the moment lies outside the spheres of the atoms that count as magnetic, so these energies aren't couplings between those atoms' spins. One rougher run, whose opposed spins are slight within the atomic spheres, ended 0.3 meV per Rh above parallel spins, and isn't counted among the other states. So parallel spins may lead by less or not at all."]}}